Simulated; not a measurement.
{"formula": "YScSn", "space_group": "I4/mmm", "property": "magnetic moments under pressure", "method": {"name": "r²SCAN, from cells of slightly less and more volume with the shape and atoms relaxed, at 0 K", "program": "dft", "known_error": "In our tests of r²SCAN on three strongly magnetic metals, the net moment's fall with pressure was within 12% of the measured one in two of them, but three times too small in YFe₂, and in 29 crystals whose d ln m/d ln V was 1 or more, another meta-GGA found no magnetic order in half, and typically differed by a factor of two in the rest."}, "notes": ["The values leave out spin–orbit coupling."], "caution": "The crystal's structure or ground state is in some doubt; see the notes after the results.", "values": {"log_moment_slope_with_log_volume": 0.55, "hydrostatic_bulk_modulus_GPa": 67.5}, "structure": {"cell": {"a": 4.44, "c": 16.196}, "sites": [["Y", "4e", 0, 0, 0.1743], ["Sc", "4c", 0, 0.5, 0], ["Sn", "4e", 0, 0, 0.3701]], "relaxed_in": "r²SCAN", "starting_structure": "a guess, made by putting other elements into another crystal's structure, and relaxing or resizing it with learned potentials"}, "ground_state": {"method": "r²SCAN", "program": "dft", "energy_above_hull_meV_per_atom": 0, "magnetic_order": "ferromagnetic"}, "notes_on_the_results": {"notes": ["With 2% less and more volume (steps of 0.02 in ln V), and the shape and atoms relaxed, in the same magnetic order, the pressure changes by +1.40 and −1.30 GPa, which is a bulk modulus of 67.5 GPa. Each 1% of volume changes a by 0.37% and c by 0.26%.", "The integral of the spin density's size, which is 0.35 μB per atom, changes by −1.16% when squeezed and by +1.04% when stretched, so d ln m/d ln V is 0.55. The net moment changes by −0.009 and +0.008 μB per formula unit.", "The remaining notes are on the crystal's structure and ground state.", "Learned potentials relaxed some other structures of this formula and put them higher, and DFT didn't calculate them, so one may still be lower.", "DFT often gives a metal weak moments that the real one lacks, so this one's may not be real."]}, "run_times": {"this_property": ["r²SCAN relaxation in a fixed cell, 5 runs (6 atoms, 512 k-points, spin-polarised): from 9 s (2 steps) to 25 s (3 steps) on 16 vCPUs (Intel Xeon), summing to 77 s."]}}